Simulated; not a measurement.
{"formula": "YbPdH3", "space_group": "Pm-3m", "property": "relaxed structure and formation energy", "method": {"name": "r²SCAN", "program": "dft", "known_error": "On compounds other than oxides and halides in our tests, it missed measured formation enthalpies by 0.06 eV per atom and volumes by 1.6% on average."}, "notes": ["A learned potential took the relaxation's first steps, and DFT finished it. No distortion of lower symmetry was looked for, except any that an order of spins or orbitals brings, so the crystal may be unstable against one.", "The hull is built from a list of measured and predicted phases of these elements, in the same method. Most of those were relaxed by a learned potential and then loosely by DFT, which in a few left the potential's cell as it was.", "In our tests the cohesive energies of 22 transition metals missed by 0.4 eV per atom on average, and a compound carries its elements' errors in proportion.", "The states at the Fermi level are averaged over about 0.1 eV.", "The formation energy leaves out zero-point energy, which matters with so much hydrogen.", "The formation energy is relative to fcc Yb, fcc Pd (ferromagnetic in r²SCAN, unlike the real metal; the moments lower that metal by about 10 meV per Pd atom) and H₂ molecules.", "Our list of phases has no other structure of this formula, so none was compared.", "r²SCAN binds trivalent Yb too weakly, by about 0.6 eV for each Yb atom beyond its usual error, and divalent YbCl₂ by 0.4, in our tests against measurement. It also puts Yb's filled 4f levels too high, which narrows the gap of a compound of divalent Yb or closes it."], "values": {"formation_energy_eV_per_atom": -0.567, "energy_above_hull_meV_per_atom": 12, "cohesive_energy_eV_per_atom": 3.19, "band_gap_eV": 0.0, "states_at_fermi_level_per_eV_per_atom": 0.26, "unenhanced_sommerfeld_coefficient_mJ_per_K2_per_mol_of_atoms": 0.62, "density_g_per_cm3": 9.32, "volume_Å3_per_atom": 10.07, "magnetic_order": "none", "formation_energy_with_spin_orbit_eV_per_atom": -0.558, "band_gap_with_spin_orbit_eV": 0.0, "states_at_fermi_level_with_spin_orbit_per_eV_per_atom": null, "dimensions_of_bonding": 3, "is_polar": false, "nearest_neighbours_Å": {"Pd–H": 1.85, "Yb–H": 2.61}, "neighbours": {"Yb": "12 H at 2.61 Å and 8 Pd at 3.20 Å [YbH₁₂ cuboctahedron]", "Pd": "6 H at 1.85 Å and 8 Yb at 3.20 Å [PdH₆ octahedron]", "H": "2 Pd at 1.85 Å (180° apart) and 4 Yb at 2.61 Å"}, "shortest_distances_of_other_pairs_Å": {"Yb–Yb": 3.69, "Pd–Pd": 3.69}, "lowest_mixture_of_other_formulas": [{"formula": "Yb2PdH6", "space_group": "I4/mmm", "share_of_atoms": 0.764, "formation_energy_eV_per_atom": -0.615, "structure_is_by_analogy": true}, {"formula": "YbPd5H6", "space_group": "P-1", "share_of_atoms": 0.145, "formation_energy_eV_per_atom": -0.331, "structure_is_by_analogy": true}, {"formula": "YbPd3H", "space_group": "P6_3/mmc", "share_of_atoms": 0.091, "formation_energy_eV_per_atom": -0.672, "structure_is_by_analogy": true}], "energy_above_that_mixture_meV_per_atom": 12}, "structure": {"cell": {"a": 3.692}, "sites": [["Yb", "1a", 0, 0, 0], ["Pd", "1b", 0.5, 0.5, 0.5], ["H", "3c", 0, 0.5, 0.5]], "relaxed_in": "r²SCAN", "before_relaxation": {"source": "a calculated one from the Materials Project", "space_group": "Pm-3m", "cell": {"a": 3.699}, "sites": [["Yb", "1a", 0, 0, 0], ["Pd", "1b", 0.5, 0.5, 0.5], ["H", "3c", 0, 0.5, 0.5]]}}, "notes_on_the_results": {"notes": ["The values with spin–orbit coupling rest on a further run, with no atom moved. All the others leave it out. The states vary steeply with energy near the Fermi level, so their average can be far from the density at that level itself.", "Through its 12 H, Yb shares faces with 6 Yb and 8 Pd, and corners with 12 Yb. Through its 6 H, Pd shares faces with 8 Yb, and corners with 6 Pd (Pd–H–Pd 180°).", "The relaxed crystal is itself among the listed phases, one from the Materials Project, and the Materials Project or the COD lists a sample in its space group.", "No lower state came from starting with parallel spins. The first, coarse run had moments, which died in the relaxation."]}, "run_times": {"relaxation_and_ground_state": ["r²SCAN single point, 5 runs (5 atoms): from 4 s (686 k-points, light settings) to 16 s (686 k-points, spin-polarised, light settings) on 4 vCPUs, summing to 42 s.", "r²SCAN relaxation, 2 runs (5 atoms, 686 k-points, spin-polarised, 5 steps): 29 s each on 4 vCPUs (AMD EPYC).", "r²SCAN single point with band energies (5 atoms, 864 k-points, bands at 176 k-points): 6 s on 4 vCPUs (AMD EPYC).", "r²SCAN single point with density of states (5 atoms, 500 k-points, 4,000-point k-mesh for the density of states): 5 s on 4 vCPUs (AMD EPYC).", "r²SCAN+SOC single point with density of states (5 atoms, 500 k-points, 4,000-point k-mesh for the density of states): 9 s on 16 vCPUs (AMD EPYC).", "Together these used 9.8 vCPU-minutes."]}}